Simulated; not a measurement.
{"formula": "C18H34N4O6", "space_group": "P-1", "property": "refractive index and optical absorption", "method": {"name": "r²SCAN+rVV10 by independent particles, moved to HSE06's gap, without excitons, local fields, phonons or spin–orbit coupling", "program": "dft", "known_error": "In our tests on three crystals of molecules or rare-gas atoms the refractive index was 6 to 9% too high, partly because their relaxed cells are denser than the measured ones."}, "notes": ["The onsets rest on HSE06's gap, which is too narrow in such crystals, and leave out excitons, which lower a real edge and so take back much of that error, or reverse it. In our two tests, that gap lay 0.3 and 0.4 eV above the measured edge of absorption.", "Coordinates of k are in the reciprocal axes of the conventional cell.", "The remaining notes are on the crystal's structure and ground state.", "In a crystal of molecules, the gap in r²SCAN+rVV10 was typically 35 to 45% narrower than by G₀W₀ in our tests."], "structure": {"cell": {"a": 4.982, "b": 9.456, "c": 10.644, "alpha": 80.73, "beta": 84.76, "gamma": 85.54}, "sites": [["C", "2i", 0.0097, 0.2745, 0.1496], ["C", "2i", 0.0931, 0.7539, 0.7104], ["C", "2i", 0.0922, 0.4762, 0.3236], ["C", "2i", 0.1543, 0.613, 0.6578], ["C", "2i", 0.1974, 0.5023, 0.1829], ["C", "2i", 0.2585, 0.3615, 0.1298], ["C", "2i", 0.392, 0.1305, 0.8038], ["C", "2i", 0.4539, 0.0534, 0.5454], ["C", "2i", 0.4103, 0.8061, 0.3063], ["H", "2i", 0.0615, 0.1804, 0.3437], ["H", "2i", 0.0961, 0.9251, 0.8823], ["H", "2i", 0.0388, 0.5786, 0.3575], ["H", "2i", 0.0428, 0.5685, 0.1295], ["H", "2i", 0.1223, 0.1579, -0.0005], ["H", "2i", 0.1494, 0.6672, 0.9065], ["H", "2i", 0.2252, 0.6352, 0.5567], ["H", "2i", 0.1511, 0.9314, 0.4243], ["H", "2i", 0.2406, 0.0808, 0.1385], ["H", "2i", 0.2717, 0.8164, 0.6995], ["H", "2i", 0.2503, 0.4197, 0.3817], ["H", "2i", 0.3181, 0.5504, 0.7075], ["H", "2i", 0.2221, 0.7882, 0.2675], ["H", "2i", 0.3274, 0.3811, 0.0282], ["H", "2i", 0.3779, 0.5639, 0.1691], ["H", "2i", 0.42, 0.2968, 0.1798], ["H", "2i", 0.4997, 0.2973, 0.6502], ["O", "2i", 0.2135, 0.0927, 0.5652], ["O", "2i", 0.2226, 0.2171, 0.8497], ["O", "2i", 0.4171, 0.9969, 0.842], ["N", "2i", 0.0721, 0.1362, 0.0992], ["N", "2i", 0.3471, 0.9012, 0.3996]], "relaxed_in": "r²SCAN+rVV10", "starting_structure": "a measured one from the Crystallography Open Database"}, "values": {"refractive_index_at_long_wavelengths": 1.6, "electronic_permittivity": 2.57, "refractive_index_at_589_nm": 1.62, "refractive_index_at_589_nm_by_polarisation": {"at 37° from c": 1.57, "at 40° from b": 1.63, "at 34° from a": 1.65}, "birefringence_at_long_wavelengths": 0.074, "birefringence_at_589_nm": 0.078, "abbe_number": 54, "onset_of_direct_absorption_at_1_per_μm_eV": 4.93, "onset_above_band_gap_eV": 0.0, "onset_of_direct_absorption_at_10_per_μm_eV": 5.21, "direct_absorption_at_589_nm_per_μm": 0, "efficiency_of_an_ideal_solar_cell_0.5_μm_thick_by_direct_absorption_percent": 0.0}, "ground_state": {"method": "r²SCAN+rVV10", "program": "dft", "energy_above_hull_meV_per_atom": 85, "magnetic_order": "none"}, "notes_on_the_results": {"notes": ["Every transition is moved up by 1.17 eV, which makes the least direct gap 4.93 eV, as in HSE06. That is also its band gap.", "The transition across r²SCAN+rVV10's least direct gap, at the zone-boundary point k = (0, 0.5, 0.5), is weak: its Kane energy 2|p|²/m is 0.24 eV, as a mean over polarisations. The first transition at that point whose mean Kane energy is 1 eV or more lies 0.92 eV higher.", "Some polarisation reaches 1 per μm at 4.93 eV, and each has done so by 6.25 eV. But they don't all reach it at once until 7.11 eV.", "Up to 12 eV, the mean ε₂, smoothed by 0.1 eV, has peaks of 0.47 at 5.2 eV, 0.61 at 6.0 eV and 2.3 at 7.9 eV.", "The remaining notes are on the crystal's structure and ground state.", "Its volume ends 7% smaller than in the measured structure from which it began. The calculation leaves out thermal and zero-point expansion."]}, "run_times": {"this_property": ["HSE06 single point with band energies (62 atoms, 12 k-points, bands at 5 k-points): 25 s on 16 vCPUs (AMD EPYC).", "r²SCAN+rVV10 single point with independent-particle optics (62 atoms, 36 k-points, 18-point k-mesh for the optics, 213 bands, k·p interpolation between the k-points): 26 s on 16 vCPUs (AMD EPYC).", "r²SCAN+rVV10 single point with independent-particle optics (62 atoms, 36 k-points, 1 k-point for the optics, 88 empty bands): 24 s on 16 vCPUs (AMD EPYC).", "Together these used 20 vCPU-minutes."]}}